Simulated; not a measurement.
{"formula": "MnPd4PtP", "space_group": "P4/mmm", "property": "Bader charges", "method": {"name": "r²SCAN, with Bader's analysis of the density", "program": "our DFT code", "known_error": "In our tests on over 100 crystals, our DFT code's and VASP's mean charges of an element differed by 0.01 e in the median, and by about 0.3 e at most, in perchlorates, where our DFT code's match a calculation with all the electrons."}, "notes": ["A Bader charge is not an oxidation state: in a salt it's usually smaller, and in an alloy it also counts how the atoms share the space.", "Our own script averages the atoms' charges, and gives any maximum of the density on a bond between two like atoms of a non-metal or metalloid to those atoms.", "Electrons between the atoms, as in an electride, count as an atom's unless the density has a maximum there.", "The values leave out spin–orbit coupling.", "The remaining notes are on the crystal's structure and ground state.", "r²SCAN can give a metal moments that are too large, or that the real one lacks, and can choose the wrong order."], "values": {"mean_charges_e": {"Mn": 1.03, "Pd": -0.11, "Pt": -0.68, "P": 0.09}, "mean_basin_volumes_Å3": {"Mn": 10.6, "Pd": 15.7, "Pt": 18.9, "P": 12.2}}, "structure": {"cell": {"a": 3.897, "c": 6.887}, "sites": [["Mn", "1a", 0, 0, 0], ["Pd", "4i", 0, 0.5, 0.2942], ["Pt", "1c", 0.5, 0.5, 0], ["P", "1d", 0.5, 0.5, 0.5]], "relaxed_in": "r²SCAN", "starting_structure": "a calculated one from the Open Quantum Materials Database"}, "ground_state": {"method": "r²SCAN", "program": "our DFT code", "energy_above_hull_meV_per_atom": 0, "magnetic_order": "ferromagnetic"}, "run_times": {"this_property": ["Our DFT code, r²SCAN single point with Bader charges (7 atoms, 968 k-points, spin-polarised): 69 s on 4 vCPUs (AMD EPYC)."]}}